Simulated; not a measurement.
{"formula": "In2Si2O7", "space_group": "C2/m", "property": "point defect", "of": {"defect": "Er on In's site"}, "method": {"name": "r²SCAN supercell at one k-point, searched from several starting structures in PBEsol, corrected for its size, and set against HSE06's band edges, with the 4f electrons of Er held in the core, as many as Er³⁺ has", "program": "VASP 6.6.1, with our DFT code for the band edges and the permittivity, and pydefect 0.10.1 for the correction", "known_error": "This sort of defect wasn't checked systematically, but donors' levels deeper than 0.1 eV were 0.4 eV from measured ones on average, and anion vacancies' 0.6 eV; any level at which the 4f shell of Er gains or loses an electron is missing, and so is any charge that needs one; formation energies were 0.5 eV off for Schottky and Frenkel pairs, nearly all in halides, and a like calculation of neutral oxygen vacancies was 0.8 eV off."}, "notes": ["Charges from +2 to −2 were calculated, in a supercell of 88 atoms whose images lie 10.3 Å apart. There, at one mean-value k-point, away from Γ, VASP relaxed 13 defect structures with PBEsol, and then, with r²SCAN, the best at each charge that the defect held. A relaxation stops, often at its first step in the second functional, once it is predicted to gain under 4 meV more in the first or 8 meV in the second, and that gain is counted. One that runs out of steps may have up to 50 meV left. The size correction (after Kumagai and Oba) uses a static permittivity of 7.6 to 10.3 by axis.", "The 4f electrons of Er are held in the core, so any band edge, level or trapping that they would bring is left out.", "O₂ is taken as no richer than at 1000 K and 1 bar, and all else is at 0 K.", "An electron that might trap itself beside it wasn't sought. Only the nearest neighbours are listed, so longer bonds may be left out. HSE06 often makes so wide a gap too narrow, by a few tenths of an eV or, in the widest, by over 2 eV, so levels may lie further from one edge or both than is given, and one just inside the true gap may be missed. The edges' error also passes into the formation energies of charged states, and of those with a shallow or localised carrier.", "The remaining notes are on the crystal's structure and ground state.", "The gap in r²SCAN is typically 20 to 30% too narrow, by our tests."], "caution": "Some of these results are doubtful; see the notes after them.", "structure": {"cell": {"a": 6.65, "b": 8.634, "c": 4.711, "beta": 102.82}, "sites": [["In", "4g", 0, 0.3078, 0], ["Si", "4i", 0.2201, 0, 0.4101], ["O", "2c", 0, 0, 0.5], ["O", "4i", 0.3897, 0, 0.7171], ["O", "8j", 0.2348, 0.1557, 0.2186]], "relaxed_in": "r²SCAN", "starting_structure": "a measured one from the Crystallography Open Database"}, "values": {"host_band_gap_eV": 4.71, "stable_charges": [0], "transition_levels": [], "formation_energy_with_fermi_level_at_valence_band_top_eV": {"0": 0.09}, "formation_energy_with_fermi_level_in_mid_gap_eV": 0.09, "growth_for_these_energies": {"favours_the_defect": "most", "chemical_potentials_from_elements_at_0_K_eV": {"Er": -5.69, "In": 0.0}, "in_equilibrium_with": ["solid Er₂Si₂O₇ from the Materials Project"]}}, "ground_state": {"method": "r²SCAN", "program": "our DFT code", "energy_above_hull_meV_per_atom": 0, "magnetic_order": "none"}, "notes_on_the_results": {"notes": ["Aligned by the mean electrostatic potential, HSE06's valence-band top lies 0.79 eV below r²SCAN's, and its conduction-band bottom 0.29 eV above r²SCAN's, whose gap is 3.64 eV with the supercell's settings. Unless it is said below, a deep level stays put while those edges move, so its depth changes by that edge's shift.", "At a charge of 0, it has 6 O at 2.19 to 2.30 Å, where In had 6 O at 2.12 to 2.25 Å. At a charge of +1 the defect has the localised hole. It is shared by two O, which close from 2.74 to 2.33 Å and hold 47% and 41% of its orbital.", "The following capture's numbers are only for information, and aren't settled, since the energy of one of its two charges isn't. At a charge of +1 the defect can capture an electron from the conduction-band bottom, which frees 3.72 eV. The atoms then move, by 3.0 amu^½ Å in mass-weighted distance, and give 1.39 eV to phonons, so the emission peaks at 2.33 eV. Of that relaxation, 0.34 eV is the correction for the cell's size, mostly for the ions' polarisation beyond it. The motion and its forces are only those within the cell. By the forces that set off that motion, the phonons' mean energy is 65 meV, and so the Huang–Rhys factor is 21. That makes the band 0.71 eV wide at half its height in the cold, and 0.77 eV at 300 K. The two states' parabolas cross 0.97 eV up, which is the classical barrier to capture without light. Any error in HSE06's gap passes into these energies.", "A hole traps itself beside it by 0.99 eV, and in the perfect crystal by 0.91 eV, so the defect hardly binds it, and the energy and levels at a charge of +1 aren't counted.", "These numbers aren't settled, and are only for information. With the Fermi level at the valence-band top, the formation energy came out at −0.90 eV at a charge of +1. A localised carrier's energy is from an orbital of the distorted cell without it, and moves with its band edge from r²SCAN to HSE06. Counted from the valence-band top, the runs put the level (+1/0) at 0.99 eV."]}, "run_times": {"this_property": ["Our DFT code, r²SCAN single point (11 atoms, 80 k-points): 7 s on 4 vCPUs (AMD EPYC).", "Our DFT code, HSE06 single point with band energies (11 atoms, 48 k-points, bands at 3 k-points): 27 s on 16 vCPUs (AMD EPYC).", "Our DFT code, r²SCAN single point with band energies (11 atoms, 144 k-points, bands at 4 k-points): 11 s on 4 vCPUs (AMD EPYC).", "Our DFT code, r²SCAN DFPT Γ-point phonons, permittivity and Born charges with their ground state (11 atoms, 80 k-points, further k-points of its own for the field's response): 21 s on 16 vCPUs (AMD EPYC).", "pydefect, finite-size charge corrections, 16 runs: 2 to 3 s each on 4 vCPUs (AMD EPYC), summing to 40 s.", "Its runs, timed or not, include those on the perfect crystal, and any on an element, but not those behind its hull of competing phases."]}}